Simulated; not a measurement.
{"formula": "Sb2Se3", "space_group": "Pnma", "property": "the band gap in LAK, TASK, mTASK or HLE17, semilocal stand-ins for a hybrid", "method": {"name": "a meta-GGA made for gaps, starting from the crystal as relaxed in r²SCAN+rVV10", "program": "VASP 6.6.1", "settings": {"functional": "LAK"}, "run_in": "LAK", "in_general": "Each meta-GGA is self-consistent on the ground state's structure and magnetic order, without spin–orbit coupling. Against measured gaps, our mean signed errors for s–p semiconductors and for insulators over 4.5 eV were: TASK +0.1 and −0.5 eV, mTASK +0.4 and +0.5, LAK −0.2 and −2.4, HLE17 −0.3 and −1.7, and r²SCAN −0.6 and −2.5. All were low for oxides with empty d shells, and TASK averaged −0.7 in oxides and fluorides. VASP gives the levels, and our own scripts find the band edges. Any check in GPAW calls Libxc through a wrapper of our own for LAK and HLE17, and makes some of its PAW files afresh."}, "values": {"band_gap_in_LAK_in_eV": 1.28, "excess_of_the_least_direct_gap_over_the_band_gap_in_LAK_in_eV": 0.05}, "structure": {"cell": {"a": 12.01, "b": 3.989, "c": 11.599}, "sites": [["Sb", "4c", 0.0302, 0.25, 0.1708], ["Sb", "4c", 0.3551, 0.25, 0.9615], ["Se", "4c", 0.053, 0.25, 0.6287], ["Se", "4c", 0.2105, 0.25, 0.306], ["Se", "4c", 0.372, 0.25, 0.5541]], "relaxed_in": "r²SCAN+rVV10", "starting_structure": "a measured one from the Crystallography Open Database"}, "notes_on_the_results": {"notes": ["Band gap in LAK, by VASP, on the structure that r²SCAN+rVV10 gave: 1.28 eV, indirect, from a point near k = (0, 0, 0.17) to a point near k = (0.15, 0, 0.39). At their nearest, the two edges' k-points lie 0.14 Å⁻¹ apart. The least direct gap is 1.33 eV, at a point near k = (0, 0, 0.22). Here k is in the reciprocal axes of the conventional cell.", "Band gap in r²SCAN+rVV10 itself, by our DFT code in the ground state: 1.11 eV, indirect, from a point near k = (0, 0, 0.18) to a point near k = (0, 0, 0.33)."]}, "run_times": {"this_calculation": ["VASP, LAK ground state and band-edge search (20 atoms, 20 k-points): 18 min on 16 vCPUs (AMD EPYC)."]}}